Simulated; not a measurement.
{"material": "amorphous SiO₂/largely crystalline HfO₂ with an oxide layer of 75% Zr and 25% Na", "family": "dipole layers between amorphous silica and largely crystalline hafnia", "design": {"dopant": "Zr", "codopant": "Na", "share": 25}, "added_cations_1e14_per_cm2": {"Na": 1.81, "Zr": 5.44}, "method": "Learned potentials made this structure. NEP89 quenched the two films, and PET-MAD relaxed them, and then, with every mass set to 25 u, melted the middle of the stack at 5000 K, held it at 3200 K for 4.5 ps, cooled it to 1400 K in 9 ps and then to 100 K, and relaxed it. r²SCAN at 500 eV (PAW, Γ point, dipole correction) then relaxed it for up to 12 steps, towards 0.12 eV/Å. Atoms tagged 0 stayed where the potentials put them, and those tagged 2 moved as one body. The undoped stacks' and crystalline oxides' values were calculated beforehand in the DFT code, with the same PAW files. A threshold shift is the vacuum step of a blank, which is the same stack with a layer of HfO₂, less this stack's.", "check_against_measurements": "This method missed its check: for six elements, differences between mean shifts were 0.32 V off, where 0.25 was allowed and predicting no change gives 0.44. That supports a large change's direction, and not its size. The other quantities are unchecked. No measured shift was compared for Na. No measured shift was compared for Zr.", "limits": "There is no silicon channel, gate metal or fixed charge, and the layer was put at the interface by hand. The potentials have no explicit long-range electrostatics. PET-MAD's energies favour large dipoles more than r²SCAN's do, so it probably exaggerates differences between layers. The slab's free faces can set its gap. The melt's height is fixed by an assumed volume for each oxide, which the added thickness mostly repeats.", "note": "This is one small glass. Its step scatters from glass to glass by 0.6 to 1.2 V, depending on the layer, so only the mean of many is a prediction. A state's shares are as the DFT code divides it among the atoms, and another division would give other shares.", "zero_of_the_shifts": "The blank only adds HfO₂ to HfO₂, which should shift nothing, yet its vacuum step lies 0.26 ± 0.05 V from that of the stack with no layer, for an unknown cause. So the zero of these shifts is unsure by about that much, and those from the blank were mostly more negative than the measured ones.", "threshold_shift_of_all_cells_V": {"mean": -0.462, "standard_error": 0.076, "cells": 128, "mean_from_the_stack_with_no_layer": -0.198}, "r2SCAN": {"vacuum_step_hafnia_less_silica_eV": -0.586, "slab_gap_eV": 4.145, "highest_filled_state_shares": {"O": 0.93, "Si": 0.0, "Hf": 0.03, "Zr": 0.02, "Na": 0.02}, "lowest_empty_state_shares": {"O": 0.36, "Si": 0.02, "Hf": 0.03, "Zr": 0.6, "Na": 0.0}, "threshold_shift_V": -0.709, "largest_force_left_eV_per_angstrom": 0.116, "dopants": {"Na": {"effective_coordination_number": 4.8, "oxygen_bond_angstrom": 2.475, "share_of_its_oxygens_on_Si": 0.58, "share_of_its_oxygens_on_Hf": 0.33}, "Zr": {"effective_coordination_number": 4.69, "oxygen_bond_angstrom": 2.052, "share_of_its_oxygens_on_Si": 0.45, "share_of_its_oxygens_on_Hf": 0.45}}, "Si_O_Si_bridges": 42, "oxygens_on_one_Si": 12, "O_O_bonds": 0}, "structure_from_the_learned_potentials": {"cell_angstrom": [10.5, 10.5, 28.0], "elements": "O O Si O O O O Si O O O Si O O O Si O Si Si O O O O O O O Si O Si Si O O O Si O O Si O Si O Si O O O O Si O O Si O Si O O O O Si O O Si O O Si Si O O Si Si O Si Si O O O O Hf O O O O O O O O O Hf Hf O Hf Hf O O Hf O Hf O O O Hf O Hf Hf O O O O O O Hf Hf O O O Hf Hf O O Hf O Hf O O Hf O O O Hf O O O O Hf Hf O Hf O O O Hf O O O O Hf Hf Zr Na O O O Zr O O Na Zr O O Zr Zr Zr O O O O O O", "tags": "100010011000011001001011001001101010111110011001111100111000010011110011221211122212221211122112112121212221221112121211222212211112221121112121111111111111111111111", "positions_angstrom": [[6.44, 9.135, 9.874], [10.329, 9.98, 5.482], [3.38, 1.358, 6.185], [6.757, 5.049, 8.379], [0.797, 9.302, 9.913], [6.169, 8.656, 5.681], [4.841, 9.188, 7.864], [3.562, 2.329, 12.18], [4.748, 1.31, 12.64], [3.032, 5.545, 5.256], [8.821, 7.913, 5.558], [7.364, 7.682, 6.225], [7.902, 3.769, 6.41], [8.53, 7.649, 10.309], [3.215, 2.054, 10.568], [0.332, 0.782, 6.3], [10.494, 8.426, 7.59], [4.131, 2.066, 9.223], [10.331, 9.633, 8.679], [9.469, 2.91, 8.406], [9.147, 4.475, 10.424], [4.723, 3.605, 9.006], [5.743, 5.253, 10.836], [5.211, 0.842, 9.513], [10.488, 4.592, 6.702], [1.016, 7.548, 5.291], [0.252, 4.709, 10.73], [3.54, 8.05, 5.919], [9.413, 3.357, 6.845], [3.681, 8.315, 11.702], [10.091, 0.04, 15.421], [0.295, 0.471, 7.904], [0.606, 3.266, 11.5], [10.304, 8.426, 5.96], [2.228, 8.908, 12.194], [1.853, 0.997, 5.864], [0.887, 9.509, 11.499], [7.077, 3.03, 9.943], [8.002, 4.93, 15.414], [6.847, 1.812, 18.919], [10.275, 1.906, 11.881], [9.912, 2.078, 5.978], [6.963, 6.157, 5.921], [9.156, 1.746, 10.674], [0.99, 4.763, 9.253], [3.625, 4.202, 6.023], [1.872, 6.428, 7.422], [0.72, 0.566, 11.851], [7.778, 8.56, 9.208], [3.895, 9.106, 10.298], [6.068, 4.272, 9.597], [9.403, 1.899, 13.207], [3.558, 1.579, 7.792], [3.666, 2.724, 5.333], [5.129, 5.957, 13.339], [5.038, 9.727, 9.357], [4.863, 8.683, 12.765], [4.324, 0.111, 5.718], [2.386, 6.914, 5.938], [5.187, 4.408, 6.39], [7.48, 7.823, 7.824], [8.693, 8.137, 11.854], [4.714, 9.126, 6.262], [2.556, 3.998, 7.246], [10.195, 8.659, 12.207], [8.704, 3.052, 9.817], [4.522, 5.422, 11.924], [0.444, 5.978, 11.651], [6.7, 4.818, 6.767], [1.29, 4.928, 7.658], [8.475, 6.883, 12.856], [8.767, 9.835, 9.028], [6.831, 5.686, 22.679], [1.581, 8.44, 20.918], [3.399, 3.281, 17.504], [1.572, 5.712, 20.727], [3.217, 7.137, 15.498], [5.102, 2.177, 17.144], [6.808, 4.581, 19.072], [5.084, 8.442, 20.907], [5.083, 0.467, 20.722], [6.831, 0.436, 22.674], [8.615, 2.194, 17.18], [3.328, 5.687, 22.673], [10.333, 9.56, 21.216], [8.579, 1.723, 22.312], [3.388, 4.589, 19.096], [8.58, 6.972, 22.309], [1.64, 0.513, 18.547], [10.476, 1.801, 18.826], [1.578, 4.602, 17.135], [5.081, 1.725, 22.305], [5.079, 3.19, 20.916], [5.071, 0.703, 18.655], [10.252, 4.636, 19.05], [10.33, 8.125, 22.744], [5.242, 7.278, 16.956], [8.616, 0.688, 18.662], [6.828, 8.127, 22.731], [5.128, 6.074, 18.667], [5.08, 6.977, 22.3], [0.056, 7.14, 18.286], [6.828, 2.877, 22.74], [3.312, 1.8, 18.916], [1.576, 3.188, 20.916], [10.328, 5.683, 22.679], [8.586, 8.437, 20.918], [1.593, 5.95, 18.64], [10.326, 4.307, 21.209], [10.327, 2.875, 22.736], [7.304, 3.47, 15.375], [3.622, 9.976, 15.169], [6.826, 8.622, 17.35], [3.327, 4.308, 21.209], [10.262, 9.825, 18.941], [3.334, 8.126, 22.73], [3.495, 8.669, 16.852], [10.334, 0.434, 22.688], [10.119, 8.89, 16.691], [8.496, 4.852, 17.029], [3.328, 2.876, 22.736], [3.334, 9.559, 21.205], [8.586, 0.461, 20.731], [5.082, 5.712, 20.723], [8.293, 10.064, 17.014], [1.579, 1.723, 22.308], [3.335, 0.435, 22.673], [9.303, 5.203, 14.556], [3.211, 7.093, 18.39], [6.854, 9.79, 19.104], [6.802, 3.263, 17.491], [6.83, 4.308, 21.21], [8.577, 3.184, 20.916], [1.577, 6.974, 22.308], [5.16, 9.87, 17.16], [1.775, 2.081, 16.955], [8.578, 5.711, 20.727], [10.476, 3.242, 17.456], [5.156, 4.728, 17.158], [3.349, 9.795, 19.023], [1.576, 0.465, 20.727], [1.616, 9.512, 17.077], [6.837, 9.56, 21.205], [8.71, 6.195, 18.554], [0.043, 6.442, 13.691], [7.001, 0.858, 11.509], [6.883, 7.147, 18.868], [6.368, 8.741, 15.028], [8.518, 7.549, 16.963], [8.756, 1.461, 15.095], [0.206, 7.861, 15.069], [2.378, 2.169, 13.285], [1.538, 10.134, 14.42], [5.222, 10.406, 14.181], [7.514, 9.1, 12.362], [6.842, 6.048, 15.109], [1.713, 3.428, 14.724], [6.603, 7.537, 13.571], [4.561, 5.772, 15.421], [10.369, 2.967, 15.446], [3.901, 3.958, 12.15], [3.615, 6.7, 11.444], [3.552, 3.942, 15.447], [1.53, 5.173, 14.004], [6.9, 0.852, 14.618]]}, "structure_after_r2SCAN": {"cell_angstrom": [10.5, 10.5, 28.0], "elements": "O O Si O O O O Si O O O Si O O O Si O Si Si O O O O O O O Si O Si Si O O O Si O O Si O Si O Si O O O O Si O O Si O Si O O O O Si O O Si O O Si Si O O Si Si O Si Si O O O O Hf O O O O O O O O O Hf Hf O Hf Hf O O Hf O Hf O O O Hf O Hf Hf O O O O O O Hf Hf O O O Hf Hf O O Hf O Hf O O Hf O O O Hf O O O O Hf Hf O Hf O O O Hf O O O O Hf Hf Zr Na O O O Zr O O Na Zr O O Zr Zr Zr O O O O O O", "tags": "100010011000011001001011001001101010111110011001111100111000010011110011221211122212221211122112112121212221221112121211222212211112221121112121111111111111111111111", "positions_angstrom": [[6.459, 9.108, 9.876], [10.329, 9.98, 5.482], [3.38, 1.358, 6.185], [6.757, 5.049, 8.379], [0.833, 9.288, 9.884], [6.169, 8.656, 5.681], [4.841, 9.188, 7.864], [3.677, 2.322, 12.193], [4.894, 1.334, 12.641], [3.032, 5.545, 5.256], [8.821, 7.913, 5.558], [7.364, 7.682, 6.225], [7.902, 3.769, 6.41], [8.578, 7.642, 10.308], [3.294, 2.024, 10.592], [0.332, 0.782, 6.3], [10.494, 8.426, 7.59], [4.162, 2.054, 9.219], [10.331, 9.633, 8.679], [9.469, 2.91, 8.406], [9.203, 4.485, 10.448], [4.723, 3.605, 9.006], [5.803, 5.253, 10.83], [5.266, 0.843, 9.461], [10.488, 4.592, 6.702], [1.016, 7.548, 5.291], [0.312, 4.724, 10.723], [3.54, 8.05, 5.919], [9.413, 3.357, 6.845], [3.766, 8.324, 11.724], [10.356, 0.036, 15.416], [0.295, 0.471, 7.904], [0.715, 3.296, 11.47], [10.304, 8.426, 5.96], [2.295, 8.902, 12.192], [1.853, 0.997, 5.864], [0.975, 9.529, 11.468], [7.116, 3.035, 9.945], [8.203, 4.913, 15.405], [7.108, 1.801, 18.933], [10.413, 1.927, 11.869], [9.912, 2.078, 5.978], [6.963, 6.157, 5.921], [9.228, 1.785, 10.712], [1.013, 4.766, 9.239], [3.625, 4.202, 6.023], [1.872, 6.428, 7.422], [0.866, 0.602, 11.757], [7.798, 8.543, 9.217], [3.942, 9.132, 10.321], [6.085, 4.258, 9.595], [9.621, 1.9, 13.238], [3.558, 1.579, 7.792], [3.666, 2.724, 5.333], [5.252, 5.932, 13.342], [5.074, 9.727, 9.354], [4.948, 8.68, 12.782], [4.324, 0.111, 5.718], [2.386, 6.914, 5.938], [5.187, 4.408, 6.39], [7.48, 7.823, 7.824], [8.778, 8.155, 11.848], [4.714, 9.126, 6.262], [2.556, 3.998, 7.246], [10.257, 8.729, 12.181], [8.746, 3.068, 9.84], [4.607, 5.424, 11.942], [0.53, 6.01, 11.616], [6.7, 4.818, 6.767], [1.29, 4.928, 7.658], [8.607, 6.909, 12.866], [8.772, 9.833, 9.035], [7.103, 5.672, 22.691], [1.853, 8.426, 20.931], [3.645, 3.246, 17.518], [1.845, 5.698, 20.739], [3.479, 7.152, 15.513], [5.353, 2.156, 17.161], [7.081, 4.572, 19.079], [5.357, 8.428, 20.919], [5.356, 0.452, 20.734], [7.104, 0.422, 22.687], [8.874, 2.182, 17.209], [3.601, 5.673, 22.685], [10.606, 9.546, 21.228], [8.852, 1.708, 22.324], [3.642, 4.563, 19.105], [8.852, 6.957, 22.321], [1.891, 0.489, 18.56], [10.729, 1.777, 18.861], [1.832, 4.573, 17.135], [5.353, 1.71, 22.318], [5.352, 3.176, 20.928], [5.335, 0.689, 18.67], [10.506, 4.619, 19.052], [10.603, 8.11, 22.756], [5.507, 7.256, 16.978], [8.873, 0.662, 18.674], [7.101, 8.113, 22.743], [5.396, 6.056, 18.686], [5.353, 6.962, 22.312], [0.332, 7.108, 18.279], [7.101, 2.863, 22.752], [3.568, 1.776, 18.929], [1.849, 3.173, 20.928], [10.6, 5.668, 22.691], [8.859, 8.422, 20.93], [1.861, 5.923, 18.65], [10.598, 4.292, 21.221], [10.6, 2.861, 22.748], [7.515, 3.448, 15.395], [3.888, 10.022, 15.217], [7.092, 8.598, 17.369], [3.6, 4.294, 21.221], [10.525, 9.803, 18.943], [3.606, 8.112, 22.742], [3.764, 8.665, 16.88], [10.606, 0.42, 22.7], [10.378, 8.872, 16.679], [8.705, 4.865, 17.015], [3.601, 2.862, 22.748], [3.606, 9.545, 21.217], [8.859, 0.447, 20.743], [5.354, 5.697, 20.735], [8.552, 10.053, 17.005], [1.851, 1.709, 22.32], [3.608, 0.421, 22.685], [9.479, 5.17, 14.503], [3.472, 7.063, 18.399], [7.141, 9.777, 19.113], [7.053, 3.252, 17.509], [7.103, 4.294, 21.222], [8.85, 3.169, 20.928], [1.85, 6.959, 22.32], [5.438, 9.848, 17.189], [2.006, 2.052, 16.985], [8.85, 5.697, 20.739], [10.731, 3.211, 17.491], [5.392, 4.7, 17.184], [3.616, 9.775, 19.021], [1.849, 0.45, 20.739], [1.873, 9.479, 17.082], [7.11, 9.545, 21.217], [8.974, 6.175, 18.562], [0.2, 6.44, 13.662], [7.125, 0.903, 11.546], [7.152, 7.13, 18.884], [6.556, 8.726, 15.01], [8.787, 7.532, 16.978], [9.002, 1.438, 15.12], [0.399, 7.852, 15.036], [2.496, 2.169, 13.298], [1.813, 10.158, 14.433], [5.45, 10.425, 14.174], [7.579, 9.102, 12.34], [7.028, 6.017, 15.09], [1.904, 3.473, 14.746], [6.725, 7.517, 13.567], [4.787, 5.747, 15.453], [10.588, 2.987, 15.478], [3.991, 3.956, 12.144], [3.705, 6.706, 11.461], [3.768, 3.93, 15.446], [1.717, 5.196, 13.964], [7.148, 0.837, 14.592]]}, "run_times": ["melt and quench of 2 cells with the learned potential PET-MAD, 64 runs (165 atoms): 2,110 to 6,546 s each on 4 vCPUs (AMD EPYC, Intel Xeon).", "r²SCAN relaxation, 128 runs (165 atoms): 109 to 1,124 s each on 16 vCPUs (AMD EPYC, Intel Xeon).", "HSE06 single point, 4 runs (165 atoms): 453 to 757 s each on 16 vCPUs (AMD EPYC)."]}